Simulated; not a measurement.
{"formula": "Pd5CuZn6", "space_group": "Cmmm", "property": "plasma frequency and Fermi velocity", "method": {"name": "r²SCAN", "program": "The DFT code and BoltzTraP2 26.3.1", "known_error": "In our tests on 28 metals, its plasma frequencies missed the measured ones by 13% in the median and were mostly too high, most of all in the magnets Fe and FeSn, at 1.7 and 2.6 times the measured."}, "notes": ["BoltzTraP2 interpolated the bands from 1428 irreducible k-points. The sums over the Fermi surface are at 300 K, without spin–orbit coupling. The plasma frequency is Drude's, unscreened. All electrons are taken to have one mean free path λ, which isn't calculated. Correlations that make electrons heavier are left out."], "caution": "The crystal's structure or ground state is in some doubt; see the notes after the results.", "values": {"plasma_frequency_eV": 6.95, "rms_fermi_velocity_1e5_m_per_s": 10.8, "resistivity_times_mean_free_path_1e-16_ohm_m2": 11.5, "lowest_plasma_frequency_eV": 6.04, "highest_plasma_frequency_eV": 8.46, "resistivity_times_mean_free_path_along_best_axis_1e-16_ohm_m2": 8.23, "resistivity_times_mean_free_path_along_worst_axis_1e-16_ohm_m2": 14.7}, "structure": {"cell": {"a": 3.984, "b": 11.962, "c": 6.921}, "sites": [["Pd", "2a", 0, 0, 0], ["Pd", "4i", 0, 0.3334, 0], ["Pd", "4j", 0, 0.3391, 0.5], ["Cu", "2d", 0, 0, 0.5], ["Zn", "4l", 0, 0.5, 0.2486], ["Zn", "8n", 0, 0.1666, 0.2515]], "relaxed_in": "r²SCAN", "starting_structure": "a calculated one from the Alexandria database"}, "ground_state": {"method": "r²SCAN", "program": "dft", "energy_above_hull_meV_per_atom": 14, "magnetic_order": "none"}, "notes_on_the_results": {"notes": ["The plasma frequency is 8.46 eV along c, 6.08 along b and 6.04 along a, with a root mean square of 6.95. On their own k-mesh, these sums have 0.22 states per eV and atom at the Fermi level.", "The resistivity times λ is 8.23 × 10⁻¹⁶ Ω m² along c, 13.9 along a and 14.7 along b, with a harmonic mean of 11.5.", "The remaining notes are on the crystal's structure and ground state.", "The crystal's relaxation moved far from the starting structure."]}, "run_times": {"this_property": ["r²SCAN single point with band energies, 8 runs (12 atoms, 300 k-points): from 13 s (bands at 88 k-points) to 26 s (bands at 714 k-points) on 16 vCPUs (AMD EPYC), summing to 2.4 min.", "BoltzTraP2, band interpolation and Boltzmann transport, 4 runs (12 atoms, 7 bands): from 17 s (551 irreducible k-points) to 31 s (228 irreducible k-points) on 4 vCPUs (Intel Xeon), summing to 87 s.", "Together these used 44 vCPU-minutes."]}}